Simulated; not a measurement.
{"formula": "CuMoO4", "space_group": "P-1", "property": "effective masses", "method": {"name": "r²SCAN without spin–orbit coupling or phonons, as the bare bands' conductivity masses, averaged over each edge's carriers at 300 K", "program": "The DFT code and BoltzTraP2 26.3.1", "known_error": "We have no test on magnets or on bands as narrow as its electrons' and holes', whose masses depend strongly on the functional, and whose real carriers often hop as small polarons."}, "notes": ["A carrier's mass is the harmonic mean over directions.", "The distance to the next band is the least at one k-point, among the states within 0.1 eV of the edge.", "The moments are held in their order, which a real crystal may have lost at 300 K. Another order, even of nearly the same energy, can halve or double a heavy mass.", "Values are capped at 50 mₑ. A heavier mass is only rough, and the interpolation's noise can make it far too light.", "Coordinates of k are in the reciprocal axes of the conventional cell.", "The remaining notes are on the crystal's structure and ground state.", "A real form can lie above another if it is made at high pressure or temperature. DFT can also misrank two forms, as r²SCAN puts rutile above anatase, and hcp Co above bcc.", "r²SCAN can choose the wrong magnetic order, or give one to a crystal that really has none."], "caution": "Some of these results are doubtful; see the notes after them.", "values": {"electron_mass_mₑ": 5.4, "electron_masses_by_direction_mₑ": {"at 40° from the normal to the ab plane": 2.2, "at 26° from a": 9.6, "at 31° from b": "over 50"}, "electron_density_of_states_mass_mₑ": 8.2, "effective_density_of_conduction_states_at_300_K_per_cm3": 5.9e+20, "conduction_bottom_at": "zone-boundary point k = (0.5, 0.5, −0.5)", "distance_to_the_next_conduction_band_of_its_spin_eV": 0.24, "hole_mass_mₑ": 25, "hole_masses_by_direction_mₑ": {"at 39° from c": 13, "at 26° from the normal to the ac plane": 30, "at 23° from a": "over 50"}, "hole_density_of_states_mass_mₑ": 17, "effective_density_of_valence_states_at_300_K_per_cm3": 1.8e+21, "valence_top_at": "near k = (−0.22, 0.33, 0.18)", "distance_to_the_next_valence_band_of_its_spin_eV": 0.0}, "structure": {"cell": {"a": 6.279, "b": 8.024, "c": 9.734, "alpha": 103.87, "beta": 103.17, "gamma": 94.8}, "sites": [["Cu", "2i", 0.0722, 0.4723, 0.1669], ["Cu", "2i", 0.2171, 0.2353, 0.9349], ["Cu", "2i", 0.4049, 0.8044, 0.4949], ["Mo", "2i", 0.0833, 0.1211, 0.3893], ["Mo", "2i", 0.2859, 0.8773, 0.1493], ["Mo", "2i", 0.4334, 0.4603, 0.7249], ["O", "2i", 0.0044, 0.074, 0.7727], ["O", "2i", 0.0436, 0.2835, 0.3065], ["O", "2i", 0.0611, 0.7042, 0.0219], ["O", "2i", 0.1386, 0.8917, 0.5251], ["O", "2i", 0.1979, 0.4545, 0.7957], ["O", "2i", 0.2933, 0.024, 0.0496], ["O", "2i", 0.2912, 0.657, 0.3018], ["O", "2i", 0.3191, 0.2438, 0.5582], ["O", "2i", 0.3459, 0.412, 0.1147], ["O", "2i", 0.3748, 0.0314, 0.344], ["O", "2i", 0.3955, 0.6025, 0.6195], ["O", "2i", 0.4731, 0.2225, 0.8601]], "relaxed_in": "r²SCAN", "starting_structure": "a measured one from the Crystallography Open Database"}, "ground_state": {"method": "r²SCAN", "program": "dft", "energy_above_hull_meV_per_atom": 16, "magnetic_order": "antiferromagnetic", "kind_of_order_is_decided_in_this_method": false}, "notes_on_the_results": {"notes": ["Electrons, whose edge lies at the zone-boundary point k = (0.5, 0.5, −0.5): 2.19 mₑ at 40° from the normal to the ab plane, 9.59 at 26° from a and 1900 at 31° from b, with a harmonic mean of 5.35. Their density-of-states mass, with all bands and valleys, is 8.25 mₑ. At the edge's own wavevector, the next band of its spin lies 0.45 eV higher. Among the states within 0.1 eV of the edge, that vertical distance falls to about 0.24 eV.", "Holes, whose edge lies at a point near k = (−0.22, 0.33, 0.18): 12.7 mₑ at 39° from c, 30.4 at 26° from the normal to the ac plane and 110 at 23° from a, with a harmonic mean of 24.9. Their density-of-states mass, with all bands and valleys, is 17.3 mₑ. At the edge's own wavevector, the next band of its spin lies 0.11 eV lower. Among the states within 0.1 eV of the edge, that vertical distance falls to zero.", "HSE06 puts the conduction bottom near k = (0.4, 0.4, 0), so the electrons' masses may differ from these.", "HSE06 puts the valence top at Γ, so the holes' masses may differ from these.", "The gap of these bands, 1.16 eV, is well under HSE06's, 3.40, but HSE06 can overstate the gaps of such compounds, so either may be the nearer.", "The remaining notes are on the crystal's structure and ground state.", "The crystal lies 16 meV per atom above another structure of this formula, a measured one (COD 1535336) in space group P-1 too but with its atoms arranged differently.", "The magnetic order is undecided, since the lowest states are too close to rank with confidence.", "The gap depends on the order: in r²SCAN and on the same k-points, another state, with a net moment of 0.3 μB per formula unit, has a gap that is 0.06 eV narrower.", "Without a U, the gap in r²SCAN of a compound with moments on an open d shell can be several times too narrow."]}, "run_times": {"this_property": ["r²SCAN single point with band energies, 8 runs (36 atoms, 96 k-points, spin-polarised): from 1.9 min (bands at 2 k-points) to 4.8 min (bands at 160 k-points) on 16 vCPUs (AMD EPYC), summing to 31 min.", "BoltzTraP2, band interpolation and Boltzmann transport (36 atoms, 18 bands, 330 irreducible k-points): 7 s on 4 vCPUs (Intel Xeon).", "Together these used 8.3 vCPU-hours."]}}